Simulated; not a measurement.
{"formula": "Ti3Sn7O20", "space_group": "Cmmm", "property": "lattice thermal conductivity", "of": {"temperature_K": 600}, "method": {"name": "the phonons' Boltzmann equation with three-phonon, four-phonon and isotope scattering, and wave-like tunnelling between branches, on forces from r²SCAN", "program": "The DFT code, phono3py 4.13 and FourPhonon 1.3, with our own scripts for the force constants", "known_error": "In our test of r²SCAN near 300 K on 44 crystals that are bonded in three dimensions, it lay typically 13% above single crystals' measured values and 50% above polycrystals', and one in ten was off by a factor of 2."}, "notes": ["The crystal is taken as perfectly ordered, and any mixing of its elements on one kind of site, as in a solid solution, would usually lower the conductivity, and greatly if their masses differ widely.", "The conductivity is a mean over directions, for the perfect lattice as it is at 0 K, whether or not that survives to this temperature.", "The force constants were fitted to the forces in 48 randomly displaced supercells, with Born charges found by perturbation theory with r²SCAN.", "The strongest bonds set the cubic forces' share, which says little of a loosely held atom.", "The carriers' medians are weighted by the heat that each mode carries, and that of the free path needn't be the product of the other two. These medians follow whichever modes still carry the heat, so more scattering can raise them.", "Branches are counted from the lowest at each wavevector.", "The phonons' mesh has 150 wavevectors, and a listed mode's share of the heat is that of all its equivalent wavevectors together. The modes nearest Γ also stand for the longer waves that the mesh misses, so their shares, and those of the lowest frequencies, depend on the mesh.", "Tunnelling between branches is in the conductivity, and is left out of the shares of the heat and of the medians.", "An element's sites are numbered in the order in which the structure lists them.", "Wavevectors q are in the reciprocal axes of the conventional cell.", "The values leave out spin–orbit coupling.", "The remaining notes are on the crystal's structure and ground state.", "The gap in r²SCAN is typically 20 to 30% too narrow, by our tests."], "values": {"conductivity_W_per_m_K": 7.6, "conductivity_by_axis_W_per_m_K": {"a": 7.3, "b": 6.8, "c": 8.8}, "isotopically_pure_conductivity_W_per_m_K": 7.7, "conductivity_in_100_nm_grains_W_per_m_K": 5.6, "conductivity_by_axis_within_one_100_nm_grain_W_per_m_K": {"a": 5.7, "b": 5.3, "c": 6.0}, "frequency_below_which_heat_is_carried_in_100_nm_grains_cm-1": {"50%": 104, "90%": 255}, "percent_of_heat_by_the_lowest_three_branches_in_100_nm_grains": 40, "lattice_thermal_diffusivity_mm2_per_s": 2.3, "isochoric_heat_capacity_MJ_per_m3_K": 3.28, "heat_carriers": {"median_free_path_nm": 22, "median_speed_km_per_s": 3.6, "median_lifetime_ps": 4.7, "percent_of_heat_capacity_that_carries_half_the_heat": 0.9}, "frequency_below_which_heat_is_carried_cm-1": {"50%": 88, "90%": 202}, "percent_of_heat_by_frequency_cm-1": {"0 to 50": 21, "50 to 100": 39, "100 to 150": 22, "150 to 200": 8, "200 to 250": 3, "250 to 300": 3, "over 300": 5}, "percent_of_heat_by_branch": {"1": 22, "2": 20, "3": 7, "4": 5, "5": 12, "6": 6, "7 to 90": 28}, "modes_that_carry_the_most_heat": [{"branch": 5, "at": "q = (0, 0, 1/3)", "equivalent_wavevectors": 2, "frequency_cm-1": 60, "speed_km_per_s": 8.3, "lifetime_ps": 25, "percent_of_heat": 5.8}, {"branch": 2, "at": "q = (0, 0, 1/3)", "equivalent_wavevectors": 2, "frequency_cm-1": 29, "speed_km_per_s": 4.0, "lifetime_ps": 56, "percent_of_heat": 3.0}, {"branch": 1, "at": "q = (0, 1/5, 1/3)", "equivalent_wavevectors": 4, "frequency_cm-1": 39, "speed_km_per_s": 3.3, "lifetime_ps": 33, "percent_of_heat": 3.0}, {"branch": 1, "at": "q = (0, 0, 1/3)", "equivalent_wavevectors": 2, "frequency_cm-1": 28, "speed_km_per_s": 3.9, "lifetime_ps": 54, "percent_of_heat": 2.7}, {"branch": 2, "at": "q = (1/5, 0, 0)", "equivalent_wavevectors": 2, "frequency_cm-1": 41, "speed_km_per_s": 3.9, "lifetime_ps": 34, "percent_of_heat": 2.7}, {"branch": 2, "at": "q = (0, 1/5, 0)", "equivalent_wavevectors": 2, "frequency_cm-1": 40, "speed_km_per_s": 3.8, "lifetime_ps": 35, "percent_of_heat": 2.6}, {"branch": 1, "at": "q = (1/5, 0, 1/3)", "equivalent_wavevectors": 4, "frequency_cm-1": 38, "speed_km_per_s": 3.2, "lifetime_ps": 29, "percent_of_heat": 2.4}, {"branch": 1, "at": "q = (1/5, 1/5, 1/3)", "equivalent_wavevectors": 8, "frequency_cm-1": 61, "speed_km_per_s": 3.7, "lifetime_ps": 12, "percent_of_heat": 2.3}], "heat_capacity_weighted_anharmonic_linewidth_percent_of_frequency": 3.4, "cubic_forces_at_classical_thermal_displacements_percent_of_harmonic": 20, "four_phonon_percent_of_heat_carrying_phonons_scattering": 8, "tunnelling_percent_of_conductivity": 14}, "structure": {"cell": {"a": 6.657, "b": 6.662, "c": 15.678}, "sites": [["Ti", "2a", 0, 0, 0], ["Ti", "4l", 0, 0.5, 0.2995], ["Sn", "2c", 0.5, 0, 0.5], ["Sn", "4k", 0, 0, 0.1993], ["Sn", "4k", 0, 0, 0.3975], ["Sn", "4l", 0, 0.5, 0.0995], ["O", "4h", 0.1942, 0, 0.5], ["O", "4i", 0, 0.2972, 0], ["O", "8n", 0, 0.3088, 0.2032], ["O", "8n", 0, 0.3092, 0.3955], ["O", "8o", 0.1912, 0, 0.0959], ["O", "8o", 0.2029, 0, 0.2987]], "relaxed_in": "r²SCAN", "starting_structure": "a calculated one from the Materials Project"}, "ground_state": {"method": "r²SCAN", "program": "dft", "energy_above_hull_meV_per_atom": 30, "magnetic_order": "none"}, "notes_on_the_results": {"notes": ["The conductivity would be 8% higher without four-phonon scattering, and 1% higher in the relaxation-time approximation.", "Our own correction for the longest sound waves, which phono3py's mesh samples poorly, gives 14% of the conductivity.", "The grains' walls are taken to scatter every phonon. The conductivity in grains includes 1.1 W/(m K) of tunnelling, which was calculated again with the walls' scattering added to the modes' widths. The values by axis within one grain include tunnelling.", "Tunnelling isn't calculated again for the mean values without four-phonon scattering and with one isotope of each element, but is held at 1.1 W/(m K).", "By the fitted force constants, the lowest optical mode at Γ is 76 cm⁻¹, moving the atoms mostly along b, with 64% of its kinetic energy on Sn (36% on Sn2 and 17% on Sn3), 21% on Ti (21% on Ti2) and 15% on O; and the lowest mode of the waves that double the cell, at q = (0, 0, 1/2), is 41 cm⁻¹, moving the atoms mostly along b, with 68% of its kinetic energy on Sn (34% on Sn3 and 18% on Sn1), 21% on O and 11% on Ti (11% on Ti2). A mode can be low because its atoms are heavy, so these shares needn't show which atom is held most loosely.", "A separate calculation of its harmonic spectrum, by frozen waves, found no imaginary mode at its own wavevectors."]}, "run_times": {"this_property": ["Drawing of randomly displaced supercells: 2 s on 4 vCPUs (Intel Xeon).", "r²SCAN single point, 52 runs: from 11 s (90 atoms, 4 k-points) to 34 s (150 atoms, 4 k-points) on 16 vCPUs, summing to 17 min.", "r²SCAN DFPT permittivity and Born charges with their ground state (30 atoms, 50 k-points, further k-points of its own for the field's response): 46 s on 16 vCPUs (AMD EPYC).", "phono3py and FourPhonon, phonon Boltzmann transport with three-phonon scattering and randomly sampled four-phonon processes, after a fit of force constants to given forces (30 atoms, 150 three-phonon q-points): 6.2 min on 16 vCPUs (AMD EPYC).", "Together these used 6.3 vCPU-hours."]}}